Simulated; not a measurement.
{"formula": "HgGe2S4", "space_group": "I4/m", "property": "refractive index and optical absorption", "method": {"name": "r²SCAN+rVV10 by independent particles, moved to HSE06's gap, without excitons, local fields, phonons or spin–orbit coupling", "program": "dft", "known_error": "In our tests on 54 crystals with direct gaps over 1.2 eV, it missed the refractive index measured below the gap by 3% on average, while Abbe numbers were about a quarter too high, and absorption near the edge was often only half the measured."}, "notes": ["If p, d or f levels of Hg form a band edge, spin–orbit coupling mixes them, which can brighten a weak or forbidden transition, though not one that parity forbids, and can shrink the spread between polarisations.", "The onsets share the error of HSE06's gap. In our tests on 150 semiconductors to which it gave 1 to 4 eV, HSE06 missed the measured gap by 0.3 eV on average, and was up to about 1 eV too narrow in ionic ones.", "Coordinates of k are in the reciprocal axes of the conventional cell.", "The remaining notes are on the crystal's structure and ground state.", "The gap in r²SCAN+rVV10 is typically 20 to 30% too narrow, by our tests."], "caution": "Some of these results are doubtful; see the notes after them.", "values": {"refractive_index_at_long_wavelengths": 2.32, "electronic_permittivity": 5.4, "refractive_index_at_589_nm": 2.53, "refractive_index_at_589_nm_by_polarisation": {"across c": 2.4, "along c": 2.78}, "birefringence_at_long_wavelengths": 0.214, "birefringence_at_589_nm": 0.382, "abbe_number": null, "onset_of_direct_absorption_at_1_per_μm_eV": 2.1, "onset_above_band_gap_eV": 0.06, "onset_of_direct_absorption_at_10_per_μm_eV": 3.01, "direct_absorption_at_589_nm_per_μm": 1.0, "efficiency_of_an_ideal_solar_cell_0.5_μm_thick_by_direct_absorption_percent": 18.4}, "structure": {"cell": {"a": 8.028, "c": 5.815}, "sites": [["Hg", "2a", 0, 0, 0], ["Ge", "4d", 0, 0.5, 0.25], ["S", "8h", 0.1918, 0.4132, 0]], "relaxed_in": "r²SCAN+rVV10", "starting_structure": "a calculated one from the Alexandria database"}, "ground_state": {"method": "r²SCAN+rVV10", "program": "dft", "energy_above_hull_meV_per_atom": 79, "magnetic_order": "none"}, "notes_on_the_results": {"notes": ["Every transition is moved up by 0.52 eV, which makes the least direct gap 2.04 eV, as in HSE06. That is also its band gap.", "The transition across r²SCAN+rVV10's least direct gap, at the zone-boundary point k = (1, 0, 0), is weak: its Kane energy 2|p|²/m is 0.81 eV, as a mean over polarisations (0.00 across c and 2.4 along c). The first transition at that point whose mean Kane energy is 1 eV or more lies 2.60 eV higher.", "Some polarisation reaches 1 per μm at 2.05 eV, and at 2.76 eV all of them do, a spread of 0.71 eV. By axis, it is first reached at 2.76 eV across c and 2.05 eV along c.", "Up to 9 eV, the mean ε₂, smoothed by 0.1 eV, has 5 peaks, of which the lowest in energy and the most prominent are 2.4 at 3.2 eV, 3.9 at 4.9 eV, 12 at 6.4 eV and 8.2 at 7.9 eV.", "Light of 589 nm lies above the direct gap, so the index there is the real part of a complex one, which we haven't tested and which can change fast with the wavelength. The mean index rises by 0.1059 from 656 to 486 nm, for an Abbe number of 14.4, which doesn't count, since the crystal absorbs at or near those wavelengths.", "Sunlight (AM1.5G) offers 13.6 mA/cm² above the band gap of 2.04 eV, of which a film 500 nm thick on a mirror, with no reflection at its front, absorbs 11.5. With only the radiative loss of a perfect absorber with that gap, a film's efficiency would be 18.4%.", "The remaining notes are on the crystal's structure and ground state.", "The crystal's strongest bonds, judged by their lengths, formed chains before its relaxation, and now form a three-dimensional network."]}, "run_times": {"this_property": ["HSE06 single point with band energies (7 atoms, 45 k-points, bands at 3 k-points): 14 s on 16 vCPUs (Intel Xeon).", "r²SCAN+rVV10 single point with independent-particle optics (7 atoms, 96 k-points, 48-point k-mesh for the optics, 71 bands, k·p interpolation between the k-points): 42 s on 4 vCPUs (Intel Xeon).", "r²SCAN+rVV10 single point with independent-particle optics (7 atoms, 96 k-points, 1 k-point for the optics, 14 empty bands): 28 s on 4 vCPUs (Intel Xeon).", "Together these used 8.4 vCPU-minutes."]}}